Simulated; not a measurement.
{"step": "SiH3Cl* → SiH3* + Cl*", "covered_by": "CH2CHCH2*, 7 in the cell, or 6.3 a nm²", "face": "CoSi₂(111)", "about": "Part of a network of reactions for the thermal atomic layer deposition of CoSi2 on itself. The slab was cut from the crystal at rev-vdW-DF2's lattice (a = 5.349 Å), and is 10.7 Å thick, with its lowest 50% of atoms held and Si outermost. In rev-vdW-DF2 it had the lowest surface energy of 18 endings of 9 low-index faces that aren't polar, each in its smallest cell, at chemical potentials midway between those of the film's equilibria with its two neighbouring solids. In rev-vdW-DF2's tests of this slab with Cl, CO and an adatom, a finer k-mesh than the energies' moved an energy of adsorption by up to 0.02 eV (1.6%), a wider cell (where the site was the same) by 0.01 eV (1.2%), and more held layers by 0.09 eV (7.5%), where the percentages are of those energies' mean size.", "method": "Plane-wave PAW DFT in our DFT code. rev-vdW-DF2 made the structures and vibrations, from starts that learned potentials proposed, and r²SCAN+rVV10, optB88-vdW and RPBE are single points on those structures. optB88-vdW is close kin to rev-vdW-DF2, so their agreement shows little. RPBE has no dispersion, so it binds large fragments too weakly, to the slab and to each other. A star marks what is adsorbed. Energies are electronic, with no zero-point energy unless they say so. PET-MAD ran with D3 dispersion. The slab is Co36Si72, with its lowest 54 atoms held, in a cell of 1.12 nm² by 32.5 Å, with a dipole correction. Its k-mesh is 2×2 shifted for structures and 3×3 shifted for energies, which are extrapolated from a Gaussian smearing of 0.2 eV. Each energy had a search for lower electronic states. rev-vdW-DF2's also tested for a magnet, and the other methods have spin only where it found one. In a bond or a structure the slab's atoms are marked (s) and the layer's (l), and z is from the slab's highest atom under the layer alone. Atoms count as bonded within 1.22 times the sum of their covalent radii plus 0.1 Å, and hollows of different stacking aren't told apart. Wavenumbers are with the slab held still, so by the reduced mass the stretch of a bond to one of its atoms is too low, by up to about half where that atom is much the lighter. The layer is held still too, so the stretch of a heavy atom's bond to one of its light atoms can be several times too low. The layer's copies are spectators, and whatever the equation names is added to them. Every structure has that same count, which stay whole on the slab but are arranged anew, and its energy is taken against the layer alone, as its own search arranged it, which needn't be the lowest way. What is added can squeeze the spectators into the rest of a small cell, which can cost more than on a wide face at this coverage. Only a metal atom that is added, bare or in a complex, may bond to spectators, and not if one of its ligands is their like. Any other bond to one counts as another species, and so as another step. Whether such a layer would form, or last at a process's temperature, isn't tested here. Each reactant and product is at its lowest found, in a cell of its own with the whole layer. But SiH3Cl* was sought by landing the free molecule, so a lower form may lie behind a barrier. A path may pass through such a form, and the values still count from the given one.", "the_layer_alone_in_rev-vdW-DF2": {"copies_by_their_bonds": {"C to 1 Si": 5, "C to 1 Co; C to 1 Si (×2)": 2}, "it_rebuilds_the_face": "It moves atoms of the slab by up to about 0.9 Å."}, "search": "The learned potential PET-MAD began 36 scans and 80 guesses with the bonds half made, tried tops in 64 further arrangements of the spectators, and refined the lowest.", "known_errors": ["Against 15 barriers of small molecules on Ru, Rh, Ir and NiAl, derived from measurements (three are those of functionals that match molecular beams, one of them RPBE), the mean absolute error was 0.41 eV (46% of the mean size) in rev-vdW-DF2, 0.50 (55%) in r²SCAN+rVV10, 0.35 (39%) in optB88-vdW and 0.16 (18%) in RPBE. On average rev-vdW-DF2 put the 7 from the gas 0.56 eV (77%) too low, the 5 splittings on the surface 0.29 eV (31%) too low and the 3 recombinations 0.28 eV (22%) too high. In rev-vdW-DF2, 29 differences between them of over 0.2 eV (0.87 on average) were 58% off, and 86% had the right sign. So rev-vdW-DF2 missed our pass mark (0.2 eV and 25%, with differences under 50% off and 85% right in sign). RPBE met it. Trends between faces are barely tested. No measured case had a halogen, a precursor or a large ligand, or was on Mo or a silicide.", "That check is of clean faces. Among spectators only two values were checked, water's binding among O on Ru and CO's barrier to burning among O on Rh (with 0.44 of a layer, against the measured 0.5), and the mean absolute error was 0.18 eV (20% of the mean size) in rev-vdW-DF2, 0.33 (37%) in r²SCAN+rVV10, 0.18 (21%) in optB88-vdW and 0.27 (30%) in RPBE. These are too few for a pass.", "A lower arrangement may exist. A fragment that is no step's reactant has seldom had such a start.", "Of 161 random states and tops on covered faces, a search twice as long from another seed found one lower by over 0.1 eV for 29 (18%), by 1.12 eV at most, and only a higher one for 25. It found one for 1 of the 2 that had none.", "In 14 random cases with no spin in the narrower cells, VASP's r²SCAN+rVV10 gave the saddles' heights over their two ends within 0.008 eV of this program's on average (1.0% of their mean size), and 0.04 eV at worst."], "outcome": "Its barrier is unknown, which doesn't show that the step is slow. At the top that was found, a spectator had reacted or been pushed off, or an atom of the slab had left its site. That may mean that the layer leaves it no room or reacts with it, or only that the search failed.", "reaction_energy_eV": {"covered": {"rev-vdW-DF2": 0.51, "r²SCAN+rVV10": 0.58, "optB88-vdW": 0.3, "RPBE": 0.81, "range": "0.51 eV, 93% of their mean size (0.28 eV without RPBE)", "signs": "agree"}, "clean": {"rev-vdW-DF2": -0.78, "r²SCAN+rVV10": -1.03, "optB88-vdW": -0.62, "RPBE": -0.46}}, "notes_on_the_results": {"doubts": ["SiH3Cl*, with the layer, moves an atom of the slab by about 0.93 Å, so it doesn't simply lie on the face as that was cut.", "Cl*, with the layer, moves an atom of the slab by about 0.95 Å, so it doesn't simply lie on the face as that was cut.", "SiH3*, with the layer, moves an atom of the slab by about 0.93 Å, so it doesn't simply lie on the face as that was cut."]}, "run_times": ["a search for a fragment's layers with the learned potential PET-MAD (196 atoms): 9,457 s on 16 vCPUs (AMD EPYC).", "anneals by molecular dynamics, and relaxations with a learned potential, and not DFT (164 atoms): 122 s on one shared H100.", "relaxations with a learned potential, and not DFT (164 atoms): 2 s on one shared H100.", "rev-vdW-DF2 relaxation of a slab in our DFT code, 4 runs (164 atoms): 166 to 236 s each on 16 vCPUs (AMD EPYC).", "rev-vdW-DF2 single point on a slab in our DFT code, with a search for lower electronic states, 3 runs (164 to 169 atoms): 62 to 924 s each on 16 vCPUs (AMD EPYC, Intel Xeon).", "a search for a fragment's poses with the learned potential PET-MAD (113 atoms): 279 s on 16 vCPUs (AMD EPYC).", "a search for a step's saddles with the learned potential PET-MAD, 2 runs (113 to 169 atoms): 2,504 to 4,658 s each on 16 vCPUs (AMD EPYC, Intel Xeon).", "a search for a fragment's poses among spectators with the learned potential PET-MAD (169 atoms): 2,348 s on 16 vCPUs (AMD EPYC).", "rev-vdW-DF2 search for a saddle and its ends in our DFT code, with the learned potential PET-MAD choosing the steps (169 atoms): 2,502 s on 16 vCPUs (AMD EPYC).", "r²SCAN+rVV10 single point on a slab in our DFT code, with a search for lower electronic states, 2 runs (164 to 169 atoms): 253 to 289 s each on 16 vCPUs (AMD EPYC).", "optB88-vdW single point on a slab in our DFT code, with a search for lower electronic states, 2 runs (164 to 169 atoms): 96 to 186 s each on 16 vCPUs (AMD EPYC, Intel Xeon).", "RPBE single point on a slab in our DFT code, with a search for lower electronic states, 2 runs (164 to 169 atoms): 58 to 72 s each on 16 vCPUs (AMD EPYC).", "rev-vdW-DF2 relaxation of a held top in our DFT code, with the learned potential PET-MAD choosing the steps (169 atoms): 505 s on 16 vCPUs (AMD EPYC).", "rev-vdW-DF2 force constants of an adsorbate by finite differences in our DFT code (169 atoms): 447 s on 16 vCPUs (AMD EPYC)."]}